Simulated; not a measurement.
{"material": "amorphous SiO₂/largely crystalline HfO₂ with an oxide layer of 75% Nb and 25% Ta", "family": "dipole layers between amorphous silica and largely crystalline hafnia", "design": {"dopant": "Ta", "codopant": "Nb", "share": 75}, "added_cations_1e14_per_cm2": {"Nb": 5.44, "Ta": 1.81}, "method": "Learned potentials made this structure. NEP89 quenched the two films, and PET-MAD relaxed them, and then, with every mass set to 25 u, melted the middle of the stack at 5000 K, held it at 3200 K for 4.5 ps, cooled it to 1400 K in 9 ps and then to 100 K, and relaxed it. r²SCAN at 500 eV (PAW, Γ point, dipole correction) then relaxed it for up to 12 steps, towards 0.12 eV/Å. Atoms tagged 0 stayed where the potentials put them, and those tagged 2 moved as one body. The undoped stacks' and crystalline oxides' values were calculated beforehand in the DFT code, with the same PAW files. A threshold shift is the vacuum step of a blank, which is the same stack with a layer of HfO₂, less this stack's.", "check_against_measurements": "This method missed its check: for six elements, differences between mean shifts were 0.32 V off, where 0.25 was allowed and predicting no change gives 0.44. That supports a large change's direction, and not its size. The other quantities are unchecked. No measured shift was compared for Nb.", "limits": "There is no silicon channel, gate metal or fixed charge, and the layer was put at the interface by hand. The potentials have no explicit long-range electrostatics. PET-MAD's energies favour large dipoles more than r²SCAN's do, so it probably exaggerates differences between layers. The slab's free faces can set its gap. The melt's height is fixed by an assumed volume for each oxide, which the added thickness mostly repeats.", "note": "This is one small glass. Its step scatters from glass to glass by 0.6 to 1.2 V, depending on the layer, so only the mean of many is a prediction. A state's shares are as the DFT code divides it among the atoms, and another division would give other shares.", "zero_of_the_shifts": "The blank only adds HfO₂ to HfO₂, which should shift nothing, yet its vacuum step lies 0.26 ± 0.05 V from that of the stack with no layer, for an unknown cause. So the zero of these shifts is unsure by about that much, and those from the blank were mostly more negative than the measured ones.", "threshold_shift_of_all_cells_V": {"mean": -0.292, "standard_error": 0.065, "cells": 128, "mean_from_the_stack_with_no_layer": -0.027}, "r2SCAN": {"vacuum_step_hafnia_less_silica_eV": -1.034, "slab_gap_eV": 2.866, "highest_filled_state_shares": {"O": 0.94, "Si": 0.0, "Hf": 0.06, "Ta": 0.0, "Nb": 0.0}, "lowest_empty_state_shares": {"O": 0.31, "Si": 0.01, "Hf": 0.02, "Ta": 0.03, "Nb": 0.63}, "threshold_shift_V": -0.641, "largest_force_left_eV_per_angstrom": 0.118, "dopants": {"Nb": {"effective_coordination_number": 5.16, "oxygen_bond_angstrom": 1.955, "share_of_its_oxygens_on_Si": 0.23, "share_of_its_oxygens_on_Hf": 0.46}, "Ta": {"effective_coordination_number": 4.92, "oxygen_bond_angstrom": 1.932, "share_of_its_oxygens_on_Si": 0.0, "share_of_its_oxygens_on_Hf": 0.44}}, "Si_O_Si_bridges": 45, "oxygens_on_one_Si": 6, "O_O_bonds": 0}, "structure_from_the_learned_potentials": {"cell_angstrom": [10.5, 10.5, 30.0], "elements": "O O O Si O O O Si Si Si O O O O Si O O O O O O O O O O Si Si O O O Si Si O Si O O Si O O O Si Si Si O Si O O Si O O O O O O O O Si O Si O O Si Si O Si O Si Si O Si O O O Hf O O Hf O O Hf O O O Hf O O Hf Hf Hf O O Hf Hf O O O Hf Hf O O O O O O O Hf O Hf Hf Hf O O O O O O O Hf O O Hf O O Hf O Hf O O O Hf Hf O Hf O O O O O O O O Hf Hf O O O Ta Ta O O O O Nb Nb Nb O Nb O O O O O Nb O O O Nb O O O O O", "tags": "1001110110101101100000101001101011100010000010100111001000101100001101112212211111121222211122112122221221111212122211112211211111112121122221211111111111111111111111111111", "positions_angstrom": [[8.374, 10.148, 12.128], [8.244, 7.063, 5.253], [1.873, 1.411, 7.072], [1.841, 3.64, 11.419], [1.257, 5.106, 11.812], [2.641, 6.304, 10.132], [1.326, 9.439, 7.341], [7.394, 6.3, 11.168], [9.959, 2.669, 9.706], [7.905, 9.722, 8.549], [6.991, 2.581, 12.856], [9.821, 8.393, 6.531], [7.552, 7.886, 11.298], [1.927, 2.767, 12.822], [4.308, 3.884, 6.462], [0.544, 10.36, 11.54], [5.646, 3.265, 10.436], [9.495, 9.501, 8.878], [7.973, 9.884, 5.338], [5.726, 4.216, 5.738], [7.394, 2.097, 5.606], [3.8, 10.243, 7.567], [4.44, 0.342, 14.421], [7.485, 3.846, 7.655], [7.526, 5.872, 9.592], [7.238, 3.66, 6.042], [0.405, 1.994, 6.822], [0.874, 2.832, 10.441], [5.894, 6.008, 11.701], [1.698, 5.361, 7.808], [4.868, 5.67, 12.895], [2.68, 9.256, 8.189], [3.216, 3.804, 10.595], [1.893, 9.483, 11.321], [9.171, 1.573, 10.602], [7.784, 0.582, 7.668], [1.443, 4.853, 6.278], [3.001, 4.612, 5.767], [4.843, 4.048, 12.938], [8.394, 4.509, 5.263], [8.338, 4.94, 8.513], [3.43, 1.327, 7.462], [1.965, 6.646, 8.747], [0.536, 7.417, 8.804], [7.122, 9.419, 11.416], [4.382, 4.26, 8.065], [9.273, 4.111, 9.552], [0.031, 8.687, 7.934], [7.431, 8.528, 7.51], [2.375, 9.61, 9.77], [4.673, 1.555, 12.108], [5.762, 9.678, 12.273], [0.649, 3.451, 6.185], [0.347, 5.81, 5.474], [6.991, 9.902, 9.861], [4.195, 2.248, 6.374], [9.213, 5.822, 5.79], [9.158, 5.789, 7.416], [5.583, 2.886, 12.055], [9.852, 1.128, 5.942], [4.056, 7.638, 17.832], [9.633, 0.604, 11.828], [8.248, 0.815, 6.114], [3.086, 7.684, 8.129], [8.273, 8.459, 6.095], [10.147, 2.132, 8.217], [2.145, 6.466, 11.658], [4.298, 3.347, 9.468], [3.798, 1.894, 8.934], [4.507, 0.105, 12.798], [1.511, 7.95, 11.73], [3.422, 6.333, 12.621], [9.161, 1.047, 22.471], [5.237, 9.884, 23.172], [8.62, 5.863, 19.876], [3.964, 2.741, 24.369], [5.436, 6.204, 22.859], [0.248, 10.168, 20.455], [9.381, 8.004, 21.916], [3.3, 3.505, 20.452], [6.191, 7.844, 19.176], [5.298, 5.704, 20.783], [1.7, 2.411, 21.005], [2.857, 7.767, 24.116], [3.101, 9.967, 12.296], [1.069, 4.417, 22.676], [5.33, 2.671, 22.829], [7.791, 1.004, 24.007], [0.399, 6.413, 22.659], [8.483, 5.659, 12.208], [7.841, 4.416, 14.878], [6.553, 0.963, 20.142], [2.617, 4.42, 23.978], [3.418, 9.722, 24.564], [8.912, 3.952, 22.151], [7.19, 6.906, 21.838], [10.498, 2.615, 22.936], [1.659, 0.936, 19.595], [6.036, 8.152, 23.661], [6.885, 5.992, 24.356], [3.823, 4.324, 22.333], [6.351, 4.39, 22.452], [0.495, 8.676, 15.627], [8.751, 9.525, 23.969], [1.162, 8.362, 23.206], [7.058, 4.667, 16.808], [10.238, 1.518, 18.618], [4.648, 9.422, 18.859], [7.352, 4.429, 20.563], [8.012, 7.626, 23.53], [7.567, 6.669, 16.995], [9.16, 2.674, 24.489], [8.532, 9.528, 16.931], [1.486, 2.75, 24.541], [1.587, 6.175, 24.42], [1.141, 0.758, 23.001], [5.473, 9.847, 20.751], [7.927, 7.84, 20.193], [5.771, 0.567, 18.209], [10.255, 3.995, 13.815], [10.248, 9.854, 22.408], [3.89, 7.794, 22.458], [3.052, 10.097, 19.687], [2.823, 3.928, 17.201], [6.174, 0.061, 24.747], [5.026, 6.112, 18.918], [8.047, 9.997, 19.863], [1.3, 3.114, 15.978], [6.383, 4.626, 18.755], [0.042, 6.103, 19.024], [10.184, 3.011, 17.346], [1.142, 7.061, 17.657], [7.923, 4.318, 23.854], [4.985, 5.393, 16.844], [6.454, 0.943, 22.442], [0.898, 6.272, 20.719], [8.325, 7.434, 14.457], [6.684, 2.756, 24.337], [9.315, 6.05, 23.867], [3.84, 0.945, 22.493], [4.042, 6.032, 24.378], [9.645, 9.97, 18.587], [2.716, 1.14, 24.14], [3.357, 4.908, 18.977], [1.128, 10.183, 17.732], [6.861, 0.724, 15.098], [1.937, 9.836, 16.076], [1.039, 6.815, 15.8], [10.013, 5.734, 15.947], [0.9, 4.372, 18.205], [5.049, 2.545, 20.672], [2.654, 5.655, 15.898], [5.096, 1.033, 16.139], [4.348, 7.038, 15.916], [7.628, 8.179, 15.992], [7.704, 2.565, 20.161], [0.68, 2.422, 14.21], [1.524, 0.701, 14.929], [2.878, 8.137, 15.381], [2.786, 2.415, 18.646], [9.8, 1.455, 13.206], [9.384, 2.174, 15.583], [7.689, 2.363, 14.677], [0.445, 6.613, 13.828], [9.588, 8.005, 19.015], [8.652, 4.06, 17.762], [9.348, 5.706, 13.941], [3.756, 10.256, 16.905], [5.752, 8.444, 15.886], [6.483, 2.766, 16.187], [5.221, 6.306, 14.349], [4.01, 2.492, 16.249]]}, "structure_after_r2SCAN": {"cell_angstrom": [10.5, 10.5, 30.0], "elements": "O O O Si O O O Si Si Si O O O O Si O O O O O O O O O O Si Si O O O Si Si O Si O O Si O O O Si Si Si O Si O O Si O O O O O O O O Si O Si O O Si Si O Si O Si Si O Si O O O Hf O O Hf O O Hf O O O Hf O O Hf Hf Hf O O Hf Hf O O O Hf Hf O O O O O O O Hf O Hf Hf Hf O O O O O O O Hf O O Hf O O Hf O Hf O O O Hf Hf O Hf O O O O O O O O Hf Hf O O O Ta Ta O O O O Nb Nb Nb O Nb O O O O O Nb O O O Nb O O O O O", "tags": "1001110110101101100000101001101011100010000010100111001000101100001101112212211111121222211122112122221221111212122211112211211111112121122221211111111111111111111111111111", "positions_angstrom": [[8.361, 10.1, 12.072], [8.244, 7.063, 5.253], [1.873, 1.411, 7.072], [1.851, 3.637, 11.333], [1.21, 5.086, 11.675], [2.658, 6.331, 10.128], [1.326, 9.439, 7.341], [7.316, 6.285, 11.075], [9.953, 2.672, 9.695], [7.905, 9.722, 8.549], [7.075, 2.547, 12.668], [9.821, 8.393, 6.531], [7.543, 7.855, 11.234], [1.959, 2.766, 12.722], [4.308, 3.884, 6.462], [0.53, 10.374, 11.56], [5.696, 3.267, 10.344], [9.495, 9.501, 8.878], [7.973, 9.884, 5.338], [5.726, 4.216, 5.738], [7.394, 2.097, 5.606], [3.8, 10.243, 7.567], [4.466, 0.329, 14.296], [7.485, 3.846, 7.655], [7.477, 5.884, 9.509], [7.238, 3.66, 6.042], [0.405, 1.994, 6.822], [0.899, 2.806, 10.367], [5.788, 6.02, 11.532], [1.698, 5.361, 7.808], [4.862, 5.615, 12.782], [2.68, 9.256, 8.189], [3.249, 3.824, 10.562], [1.87, 9.491, 11.301], [9.169, 1.568, 10.576], [7.784, 0.582, 7.668], [1.443, 4.853, 6.278], [3.001, 4.612, 5.767], [4.922, 3.998, 12.854], [8.394, 4.509, 5.263], [8.338, 4.94, 8.513], [3.43, 1.327, 7.462], [1.965, 6.646, 8.747], [0.536, 7.417, 8.804], [7.105, 9.378, 11.369], [4.382, 4.26, 8.065], [9.268, 4.118, 9.561], [0.031, 8.687, 7.934], [7.431, 8.528, 7.51], [2.337, 9.631, 9.751], [4.739, 1.518, 11.972], [5.742, 9.607, 12.214], [0.649, 3.451, 6.185], [0.347, 5.81, 5.474], [6.965, 9.902, 9.835], [4.195, 2.248, 6.374], [9.213, 5.822, 5.79], [9.158, 5.789, 7.416], [5.646, 2.85, 11.943], [9.852, 1.128, 5.942], [4.062, 7.58, 17.556], [9.595, 0.588, 11.8], [8.248, 0.815, 6.114], [3.086, 7.684, 8.129], [8.273, 8.459, 6.095], [10.147, 2.132, 8.217], [2.108, 6.448, 11.643], [4.319, 3.345, 9.442], [3.798, 1.894, 8.934], [4.524, 0.093, 12.688], [1.528, 7.957, 11.718], [3.367, 6.211, 12.621], [9.151, 1.044, 22.166], [5.227, 9.88, 22.867], [8.617, 5.884, 19.584], [3.953, 2.738, 24.065], [5.426, 6.201, 22.554], [0.243, 10.132, 20.158], [9.364, 8.007, 21.612], [3.267, 3.481, 20.178], [6.19, 7.835, 18.896], [5.288, 5.723, 20.505], [1.669, 2.388, 20.733], [2.846, 7.763, 23.811], [3.1, 9.982, 12.231], [1.059, 4.414, 22.372], [5.32, 2.668, 22.524], [7.78, 1.001, 23.703], [0.389, 6.41, 22.354], [8.388, 5.586, 12.086], [7.896, 4.332, 14.674], [6.547, 0.96, 19.888], [2.606, 4.417, 23.674], [3.407, 9.718, 24.26], [8.909, 3.96, 21.843], [7.184, 6.895, 21.536], [10.488, 2.612, 22.631], [1.655, 0.904, 19.327], [6.026, 8.149, 23.356], [6.875, 5.988, 24.052], [3.813, 4.321, 22.029], [6.341, 4.386, 22.148], [0.536, 8.71, 15.33], [8.74, 9.522, 23.665], [1.152, 8.358, 22.902], [7.054, 4.572, 16.566], [10.251, 1.522, 18.41], [4.638, 9.387, 18.592], [7.392, 4.418, 20.284], [8.002, 7.622, 23.226], [7.422, 6.613, 16.725], [9.149, 2.671, 24.184], [8.486, 9.477, 16.654], [1.476, 2.747, 24.237], [1.577, 6.172, 24.116], [1.13, 0.755, 22.696], [5.476, 9.827, 20.471], [7.932, 7.846, 19.91], [5.787, 0.544, 17.94], [10.247, 3.967, 13.645], [10.238, 9.851, 22.103], [3.88, 7.791, 22.153], [3.035, 10.034, 19.41], [2.934, 3.97, 16.95], [6.164, 0.058, 24.442], [5.065, 6.078, 18.656], [8.046, 10.011, 19.571], [1.364, 3.15, 15.767], [6.386, 4.57, 18.497], [0.039, 6.14, 18.717], [10.248, 3.046, 17.188], [1.184, 7.14, 17.396], [7.913, 4.314, 23.55], [4.897, 5.253, 16.595], [6.444, 0.939, 22.138], [0.887, 6.286, 20.412], [8.289, 7.393, 14.216], [6.674, 2.753, 24.033], [9.305, 6.047, 23.562], [3.83, 0.941, 22.189], [4.032, 6.029, 24.074], [9.628, 9.976, 18.285], [2.706, 1.137, 23.835], [3.382, 4.896, 18.743], [1.121, 10.206, 17.441], [6.948, 0.666, 14.83], [2.001, 9.847, 15.83], [1.035, 6.861, 15.55], [9.971, 5.82, 15.769], [0.956, 4.45, 17.951], [5.023, 2.518, 20.372], [2.643, 5.676, 15.634], [5.194, 1.027, 15.964], [4.32, 6.99, 15.687], [7.557, 8.139, 15.736], [7.708, 2.548, 19.88], [0.706, 2.427, 14.105], [1.576, 0.714, 14.687], [2.9, 8.126, 15.111], [2.745, 2.417, 18.37], [9.671, 1.448, 13.187], [9.49, 2.133, 15.494], [7.85, 2.247, 14.437], [0.431, 6.556, 13.609], [9.574, 8.021, 18.696], [8.7, 4.101, 17.54], [9.306, 5.665, 13.782], [3.773, 10.224, 16.704], [5.699, 8.461, 15.634], [6.6, 2.649, 15.983], [5.327, 6.266, 14.19], [4.104, 2.478, 16.064]]}, "run_times": ["melt and quench of 2 cells with the learned potential PET-MAD, 64 runs (172 atoms): 2,526 to 6,703 s each on 4 vCPUs (AMD EPYC, Intel Xeon).", "r²SCAN relaxation, 128 runs (172 atoms): 105 to 1,336 s each on 16 vCPUs (AMD EPYC, Intel Xeon).", "HSE06 single point, 4 runs (172 atoms): 536 to 884 s each on 16 vCPUs (AMD EPYC)."]}